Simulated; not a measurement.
{"material": "amorphous SiO₂/largely crystalline HfO₂ with an oxide layer of 50% Ca and 50% Mg", "family": "dipole layers between amorphous silica and largely crystalline hafnia", "design": {"dopant": "Mg", "codopant": "Ca", "share": 50}, "added_cations_1e14_per_cm2": {"Ca": 3.63, "Mg": 3.63}, "method": "Learned potentials made this structure. NEP89 quenched the two films, and PET-MAD relaxed them, and then, with every mass set to 25 u, melted the middle of the stack at 5000 K, held it at 3200 K for 4.5 ps, cooled it to 1400 K in 9 ps and then to 100 K, and relaxed it. r²SCAN at 500 eV (PAW, Γ point, dipole correction) then relaxed it for up to 12 steps, towards 0.12 eV/Å. Atoms tagged 0 stayed where the potentials put them, and those tagged 2 moved as one body. The undoped stacks' and crystalline oxides' values were calculated beforehand in the DFT code, with the same PAW files. A threshold shift is the vacuum step of a blank, which is the same stack with a layer of HfO₂, less this stack's.", "check_against_measurements": "This method missed its check: for six elements, differences between mean shifts were 0.32 V off, where 0.25 was allowed and predicting no change gives 0.44. That supports a large change's direction, and not its size. The other quantities are unchecked. No measured shift was compared for Ca.", "limits": "There is no silicon channel, gate metal or fixed charge, and the layer was put at the interface by hand. The potentials have no explicit long-range electrostatics. PET-MAD's energies favour large dipoles more than r²SCAN's do, so it probably exaggerates differences between layers. The slab's free faces can set its gap. The melt's height is fixed by an assumed volume for each oxide, which the added thickness mostly repeats.", "note": "This is one small glass. Its step scatters from glass to glass by 0.6 to 1.2 V, depending on the layer, so only the mean of many is a prediction. A state's shares are as the DFT code divides it among the atoms, and another division would give other shares.", "zero_of_the_shifts": "The blank only adds HfO₂ to HfO₂, which should shift nothing, yet its vacuum step lies 0.26 ± 0.05 V from that of the stack with no layer, for an unknown cause. So the zero of these shifts is unsure by about that much, and those from the blank were mostly more negative than the measured ones.", "threshold_shift_of_all_cells_V": {"mean": -0.598, "standard_error": 0.076, "cells": 128, "mean_from_the_stack_with_no_layer": -0.333}, "r2SCAN": {"vacuum_step_hafnia_less_silica_eV": 0.41, "slab_gap_eV": 3.2, "highest_filled_state_shares": {"Si": 0.0, "O": 0.95, "Hf": 0.03, "Ca": 0.02, "Mg": 0.0}, "lowest_empty_state_shares": {"Si": 0.21, "O": 0.68, "Hf": 0.01, "Ca": 0.04, "Mg": 0.05}, "threshold_shift_V": -2.502, "largest_force_left_eV_per_angstrom": 0.084, "dopants": {"Ca": {"effective_coordination_number": 4.18, "oxygen_bond_angstrom": 2.313, "share_of_its_oxygens_on_Si": 0.38, "share_of_its_oxygens_on_Hf": 0.69}, "Mg": {"effective_coordination_number": 4.06, "oxygen_bond_angstrom": 2.016, "share_of_its_oxygens_on_Si": 0.67, "share_of_its_oxygens_on_Hf": 0.33}}, "Si_O_Si_bridges": 43, "oxygens_on_one_Si": 10, "O_O_bonds": 0}, "structure_from_the_learned_potentials": {"cell_angstrom": [10.5, 10.5, 28.0], "elements": "Si O Si Si Si O O O O Si O O Si O O O O O Si O O Si O O Si Si O Si O Si O O O O Si O O Si O Si O O O Si Si O Si Si Si O Si O O O Si O O O O O O O O Si O O O O O Si O O O Hf Hf Hf Hf Hf Hf O Hf O Hf O O O O O Hf Hf O O O O Hf O O O Hf O O O O O Hf O O O O Hf Hf Hf Hf O O O O O O O O Hf O Hf O O O Hf O O O O Hf O O O O Hf O Hf O O Hf O O O Ca O Mg Ca O O O Mg O Ca Mg Ca O Mg", "tags": "1111011000111011111000110010011000100100011110010011110001100100001101111212212111112121222112222111121212112122121122111121122111221122222212221111111111111111", "positions_angstrom": [[9.388, 8.188, 11.72], [10.181, 9.384, 12.432], [6.488, 7.716, 11.516], [2.379, 7.442, 9.376], [8.864, 7.868, 6.219], [0.419, 2.238, 11.767], [1.568, 6.414, 10.338], [5.533, 2.681, 6.557], [7.373, 4.471, 5.917], [2.384, 2.802, 8.772], [3.139, 9.957, 12.635], [9.131, 3.621, 10.26], [6.53, 5.021, 12.978], [10.433, 10.126, 8.448], [4.818, 10.302, 10.474], [9.015, 1.156, 9.759], [9.265, 8.175, 10.094], [3.035, 1.49, 9.472], [8.085, 7.432, 9.253], [9.747, 3.645, 5.268], [7.304, 3.575, 8.361], [9.928, 2.061, 5.648], [6.648, 6.161, 11.844], [10.058, 6.759, 12.098], [4.35, 5.27, 8.677], [6.373, 3.944, 7.067], [2.846, 8.65, 10.349], [0.784, 9.171, 7.435], [3.167, 4.187, 8.557], [1.099, 6.254, 11.893], [1.027, 4.64, 12.142], [6.188, 0.344, 5.538], [8.029, 0.079, 7.383], [1.421, 7.861, 8.121], [1.538, 3.354, 11.311], [2.064, 2.247, 7.309], [4.922, 0.519, 7.891], [4.763, 3.51, 11.015], [10.311, 8.581, 6.298], [8.949, 4.845, 6.049], [3.718, 6.763, 8.756], [5.238, 8.602, 15.488], [7.802, 8.464, 12.228], [8.578, 4.42, 8.95], [4.576, 0.986, 9.425], [1.906, 10.106, 6.752], [2.13, 1.106, 6.176], [9.4, 2.163, 10.977], [5.07, 1.144, 6.39], [5.334, 5.141, 7.408], [3.916, 9.314, 11.396], [5.03, 8.234, 12.003], [5.323, 2.29, 10.088], [8.14, 5.85, 9.526], [7.746, 10.481, 5.778], [3.649, 1.097, 5.592], [9.071, 6.394, 5.544], [5.776, 5.586, 14.25], [4.949, 4.876, 10.153], [9.815, 1.931, 7.277], [0.899, 1.515, 5.177], [3.184, 3.246, 11.538], [9.45, 4.824, 7.606], [9.256, 0.728, 8.216], [8.181, 7.773, 7.704], [7.981, 8.925, 5.338], [2.025, 6.995, 12.967], [8.602, 1.733, 12.304], [8.751, 1.072, 5.06], [1.81, 9.755, 16.199], [6.676, 7.926, 9.915], [1.204, 3.316, 9.723], [5.245, 9.278, 18.754], [6.956, 9.231, 22.51], [5.293, 7.768, 17.394], [8.706, 6.647, 21.411], [5.204, 1.396, 21.409], [3.293, 5.492, 18.582], [5.204, 6.645, 21.413], [4.787, 4.129, 18.619], [6.714, 5.136, 18.766], [6.89, 3.512, 17.446], [8.69, 2.481, 17.118], [5.168, 6.546, 19.253], [1.703, 0.026, 22.88], [0.108, 1.831, 17.389], [10.459, 5.239, 20.932], [1.72, 6.447, 19.385], [10.456, 9.234, 22.511], [1.704, 6.646, 21.416], [10.452, 10.488, 20.927], [1.716, 4.445, 17.721], [3.166, 1.892, 17.873], [3.453, 10.483, 20.925], [10.456, 3.982, 22.513], [6.956, 2.508, 21.121], [1.703, 2.832, 22.937], [2.949, 9.488, 17.33], [9.153, 8.394, 16.614], [3.708, 3.164, 15.749], [8.693, 1.359, 19.246], [8.706, 8.083, 22.938], [8.528, 2.606, 15.153], [5.204, 0.024, 22.882], [7.129, 10.237, 18.787], [10.456, 7.764, 21.121], [9.199, 6.908, 15.293], [9.341, 4.367, 17.461], [8.703, 0.025, 22.886], [4.969, 2.554, 17.27], [8.706, 1.396, 21.411], [3.456, 9.232, 22.509], [10.378, 0.25, 18.744], [1.705, 8.086, 22.94], [8.555, 6.151, 19.329], [1.698, 0.663, 19.409], [6.957, 10.482, 20.925], [3.454, 7.758, 21.124], [5.114, 0.923, 16.071], [7.16, 8.786, 17.168], [7.941, 4.328, 13.36], [6.588, 10.142, 15.556], [10.455, 2.516, 21.118], [1.793, 2.784, 16.46], [2.002, 0.736, 15.486], [6.956, 7.758, 21.122], [8.702, 5.274, 22.883], [3.604, 0.169, 18.813], [8.556, 9.668, 15.078], [0.016, 7.042, 17.45], [5.205, 2.832, 22.935], [3.451, 5.231, 20.929], [10.403, 5.576, 18.689], [5.371, 1.277, 19.141], [6.953, 5.232, 20.927], [3.454, 2.509, 21.122], [5.203, 5.273, 22.885], [3.454, 3.98, 22.513], [8.707, 2.833, 22.939], [1.702, 1.398, 21.407], [3.688, 6.56, 16.908], [5.205, 8.083, 22.936], [6.955, 3.98, 22.511], [1.705, 5.275, 22.892], [0.805, 3.79, 15.019], [0.332, 9.704, 16.949], [0.82, 6.164, 15.544], [7.428, 0.815, 17.11], [9.836, 3.336, 13.847], [7.803, 5.233, 15.62], [6.632, 6.269, 17.174], [1.826, 8.554, 15.099], [8.97, 9.293, 18.722], [7.252, 2.379, 13.566], [6.569, 0.563, 13.748], [3.875, 1.192, 14.292], [1.495, 8.988, 13.239], [4.021, 7.088, 14.477], [5.704, 3.651, 12.346], [8.45, 10.308, 13.229]]}, "structure_after_r2SCAN": {"cell_angstrom": [10.5, 10.5, 28.0], "elements": "Si O Si Si Si O O O O Si O O Si O O O O O Si O O Si O O Si Si O Si O Si O O O O Si O O Si O Si O O O Si Si O Si Si Si O Si O O O Si O O O O O O O O Si O O O O O Si O O O Hf Hf Hf Hf Hf Hf O Hf O Hf O O O O O Hf Hf O O O O Hf O O O Hf O O O O O Hf O O O O Hf Hf Hf Hf O O O O O O O O Hf O Hf O O O Hf O O O O Hf O O O O Hf O Hf O O Hf O O O Ca O Mg Ca O O O Mg O Ca Mg Ca O Mg", "tags": "1111011000111011111000110010011000100100011110010011110001100100001101111212212111112121222112222111121212112122121122111121122111221122222212221111111111111111", "positions_angstrom": [[9.25, 8.213, 11.72], [9.993, 9.443, 12.417], [6.348, 7.73, 11.476], [2.371, 7.441, 9.369], [8.864, 7.868, 6.219], [0.417, 2.188, 11.659], [1.517, 6.426, 10.296], [5.533, 2.681, 6.557], [7.373, 4.471, 5.917], [2.384, 2.802, 8.772], [2.956, 10.035, 12.558], [9.128, 3.64, 10.25], [6.356, 5.053, 12.928], [10.433, 10.126, 8.448], [4.765, 10.312, 10.477], [8.973, 1.168, 9.753], [9.16, 8.218, 10.092], [2.996, 1.471, 9.462], [8.01, 7.446, 9.252], [9.747, 3.645, 5.268], [7.304, 3.575, 8.361], [9.928, 2.061, 5.648], [6.477, 6.171, 11.785], [9.975, 6.794, 12.061], [4.35, 5.27, 8.677], [6.373, 3.944, 7.067], [2.789, 8.684, 10.305], [0.784, 9.171, 7.435], [3.167, 4.187, 8.557], [1.017, 6.283, 11.844], [0.99, 4.669, 12.068], [6.188, 0.344, 5.538], [8.029, 0.079, 7.383], [1.421, 7.861, 8.121], [1.462, 3.374, 11.251], [2.064, 2.247, 7.309], [4.922, 0.519, 7.891], [4.685, 3.494, 10.98], [10.311, 8.581, 6.298], [8.949, 4.845, 6.049], [3.718, 6.763, 8.756], [4.744, 8.69, 15.331], [7.661, 8.441, 12.203], [8.566, 4.437, 8.951], [4.542, 0.977, 9.418], [1.906, 10.106, 6.752], [2.13, 1.106, 6.176], [9.37, 2.179, 10.976], [5.07, 1.144, 6.39], [5.334, 5.141, 7.408], [3.812, 9.358, 11.392], [4.9, 8.257, 11.968], [5.276, 2.298, 10.048], [8.093, 5.862, 9.511], [7.746, 10.481, 5.778], [3.649, 1.097, 5.592], [9.071, 6.394, 5.544], [5.5, 5.566, 14.152], [4.92, 4.864, 10.148], [9.815, 1.931, 7.277], [0.899, 1.515, 5.177], [3.112, 3.224, 11.498], [9.45, 4.824, 7.606], [9.256, 0.728, 8.216], [8.181, 7.773, 7.704], [7.981, 8.925, 5.338], [1.926, 7.07, 12.894], [8.554, 1.868, 12.332], [8.751, 1.072, 5.06], [1.27, 9.856, 16.094], [6.576, 7.92, 9.87], [1.174, 3.354, 9.655], [4.687, 9.408, 18.657], [6.382, 9.375, 22.387], [4.735, 7.93, 17.274], [8.132, 6.791, 21.288], [4.63, 1.539, 21.285], [2.748, 5.621, 18.486], [4.63, 6.789, 21.289], [4.224, 4.24, 18.445], [6.12, 5.295, 18.656], [6.381, 3.68, 17.364], [8.137, 2.576, 17.084], [4.589, 6.688, 19.126], [1.129, 0.17, 22.756], [-0.43, 1.946, 17.284], [9.885, 5.382, 20.808], [1.167, 6.584, 19.261], [9.882, 9.378, 22.387], [1.13, 6.789, 21.292], [9.878, 10.632, 20.803], [1.18, 4.54, 17.665], [2.679, 1.947, 17.679], [2.879, 10.627, 20.801], [9.882, 4.126, 22.389], [6.382, 2.652, 20.997], [1.129, 2.976, 22.813], [2.456, 9.604, 17.189], [8.62, 8.517, 16.574], [3.168, 3.327, 15.654], [8.127, 1.504, 19.101], [8.132, 8.227, 22.814], [8.006, 2.607, 15.113], [4.63, 0.168, 22.758], [6.55, 10.373, 18.669], [9.882, 7.908, 20.997], [8.672, 7.065, 15.211], [8.866, 4.46, 17.315], [8.129, 0.168, 22.762], [4.496, 2.642, 17.124], [8.132, 1.54, 21.287], [2.882, 9.376, 22.386], [9.838, 0.38, 18.644], [1.131, 8.229, 22.816], [7.988, 6.267, 19.177], [1.151, 0.834, 19.274], [6.383, 10.626, 20.802], [2.88, 7.902, 21.0], [4.655, 1.146, 15.683], [6.595, 8.943, 17.049], [7.762, 4.415, 13.332], [6.085, 10.26, 15.369], [9.881, 2.66, 20.994], [1.264, 2.92, 16.411], [1.44, 0.824, 15.347], [6.382, 7.902, 20.998], [8.128, 5.418, 22.759], [3.041, 0.279, 18.706], [8.134, 9.824, 15.09], [-0.512, 7.154, 17.361], [4.631, 2.976, 22.812], [2.877, 5.375, 20.806], [9.856, 5.686, 18.588], [4.809, 1.402, 18.991], [6.379, 5.376, 20.804], [2.88, 2.653, 20.998], [4.629, 5.417, 22.761], [2.88, 4.124, 22.389], [8.133, 2.977, 22.815], [1.128, 1.541, 21.284], [3.159, 6.661, 16.78], [4.631, 8.227, 22.812], [6.381, 4.124, 22.387], [1.131, 5.419, 22.768], [0.353, 3.935, 14.929], [-0.162, 9.803, 16.917], [0.316, 6.352, 15.456], [6.751, 0.988, 17.004], [9.365, 3.344, 13.911], [7.382, 5.339, 15.618], [6.064, 6.414, 17.046], [1.236, 8.635, 15.026], [8.399, 9.444, 18.617], [6.928, 2.369, 13.436], [6.357, 0.525, 13.503], [3.225, 1.463, 14.131], [1.32, 9.06, 13.173], [3.722, 6.917, 14.472], [5.591, 3.632, 12.321], [8.249, 10.346, 13.234]]}, "run_times": ["melt and quench of 2 cells with the learned potential PET-MAD, 64 runs (160 atoms): 2,110 to 10,808 s each on 4 vCPUs (AMD EPYC, Intel Xeon).", "r²SCAN relaxation, 128 runs (160 atoms): 82 to 822 s each on 16 vCPUs (AMD EPYC, Intel Xeon).", "HSE06 single point, 4 runs (160 atoms): 378 to 899 s each on 16 vCPUs (AMD EPYC, Intel Xeon)."]}